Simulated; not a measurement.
{"formula": "Ce4CS3", "space_group": "P2/c", "property": "orbital make-up of the electronic states", "method": {"name": "r²SCAN, with Löwdin's projections of the states", "program": "our DFT code", "known_error": "In our tests on 61 crystals, our DFT code and VASP agreed within 0.05 eV on a centre and 1 point on a share nine times in ten, but another choice of orbitals often changes a share by 10 to 60% of itself, and typically moves a centre by 0.1 eV, or by 0.3 for an early metal's d and 0.7 for a metal's p."}, "notes": ["Our DFT code projects the states on free atoms' orbitals, made orthogonal by Löwdin's method, and our own script averages over energy, so counts and shares are approximate.", "A shell's centre is the mean energy of the middle 80% of its filled states, over all its element's atoms, and its marks are the means around their 10% and 90% points. Its count includes its share of the bonds, so a formally empty shell has one too.", "Energies are from the Fermi level, and states are counted down to −12 eV, or −17 for Ce 5d, C 2p and S 3p. A shell may have gaps between its marks, so its centre is a mean and needn't be a level. Weight in a distant band can pull a mark far out, and the centre too.", "Densities of states are of both spins, and are converged to about 5%, except beside narrow peaks and in dips. Those at the Fermi level are averaged over about 0.1 eV, so beside a steep edge they take in its tail.", "The rest of the states lies in shells that aren't named, such as most elements' outer s, or in no orbital, as between the atoms. Most metals' empty p shells aren't projected on, so their neighbours' counts and shares take in part of that weight.", "The d shell of Ce is wide enough to take in part of the neighbours' states, so its weight in the filled states and at the Fermi level can be too high.", "These states are calculated without spin–orbit coupling, which would split Ce 4f.", "The remaining notes are on the crystal's structure and ground state.", "r²SCAN leaves the 4f electron of trivalent Ce at the Fermi level, which can make an insulator a metal. A partly filled 4f shell has several states in r²SCAN, and a calculation can end in one that is up to 0.1 eV per atom above the lowest.", "r²SCAN can give a metal moments that are too large, or that the real one lacks, and can choose the wrong order."], "caution": "The crystal's structure or ground state is in some doubt; see the notes after the results.", "values": {"filled_shells": {"Ce 5d": {"electrons_per_atom": 2.0, "centre_eV": null, "lower_mark_eV": null, "upper_mark_eV": -0.5}, "Ce 4f": {"electrons_per_atom": 1.2, "centre_eV": -0.47, "lower_mark_eV": -2.4, "upper_mark_eV": -0.2}, "C 2p": {"electrons_per_atom": 3.1, "centre_eV": -1.73, "lower_mark_eV": -2.1, "upper_mark_eV": -1.4}, "S 3p": {"electrons_per_atom": 4.5, "centre_eV": -4.45, "lower_mark_eV": -5.3, "upper_mark_eV": -3.7}}, "states_at_the_fermi_level_per_eV_per_atom": 0.59, "mean_states_per_eV_per_atom_in_ranges_from_the_fermi_level": {"−1.5 to 0 eV": 0.57, "−0.3 to 0 eV": 0.73, "0 to 0.3 eV": 0.63, "0 to 1.5 eV": 2.77}, "shares_at_the_fermi_level_percent": {"Ce 4f": 52, "Ce 5d": 42, "S 3p": 2, "C 2p": 1, "the rest": 3}, "states_at_the_fermi_level_per_eV_per_atom_of_its_element": {"Ce 5d": 0.5, "Ce 4f": 0.61, "C 2p": 0.065, "S 3p": 0.035}}, "structure": {"cell": {"a": 7.042, "b": 8.092, "c": 6.926, "beta": 109.46}, "sites": [["Ce", "4g", 0.2214, 0.1104, 0.0027], ["Ce", "4g", 0.2343, 0.3558, 0.481], ["C", "2e", 0, 0.1289, 0.25], ["S", "2e", 0, 0.6252, 0.25], ["S", "2f", 0.5, 0.3758, 0.25], ["S", "2f", 0.5, 0.8749, 0.25]], "relaxed_in": "r²SCAN", "starting_structure": "a calculated one from the Alexandria database"}, "ground_state": {"method": "r²SCAN", "program": "our DFT code", "energy_above_hull_meV_per_atom": 0, "magnetic_order": "antiferromagnetic", "kind_of_order_is_decided_in_this_method": false}, "notes_on_the_results": {"notes": ["Part of Ce 5d lies far down, among the s bands, which pull its lower mark down to −9.6 eV, and can pull its centre too, which comes out at −3.30 eV, so neither is given as a value.", "Within 1.5 eV of the Fermi level the density of states, per eV and atom and averaged over about 0.1 eV, is highest (6.37) at the upper end of that range. Within 1.5 eV of the Fermi level it is lowest (0.061) at −1.20 eV.", "The remaining notes are on the crystal's structure and ground state.", "The magnetic order is undecided, since the lowest states are too close to rank with confidence."]}, "run_times": {"this_property": ["Our DFT code, r²SCAN single point with density of states, with its SCF unconverged (32 atoms, 75 k-points, 384-point k-mesh for the density of states, spin-polarised): 18 min on 16 vCPUs (Intel Xeon).", "Our DFT code, r²SCAN single point with density of states (32 atoms, 75 k-points, 384-point k-mesh for the density of states, spin-polarised): 37 min on 32 vCPUs (Intel Xeon).", "Together these used 25 vCPU-hours."]}}